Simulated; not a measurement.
{"material": "amorphous Si₅₇K₃₀B₁₃ oxide", "nominal_atomic_percent": {"B": 5.23, "K": 12.07, "O": 59.76, "Si": 22.94}, "how_its_cells_were_made": "The learned potential PET-MAD-S 1.6 cooled 6 melts of about 102 atoms (starting temperature 4200 to 4400 K) at 120 K/ps, with its pressure corrected to DFT's, to 45% of their starting temperature, and then to 300 K in a few ps. VASP, in r²SCAN+rVV10 without spin, then relaxed each glass's atoms and volume at 0 K. Springs kept the hot anions from pairing. So fast a quench leaves more disorder than a real glass has, and the composition may really crystallise or unmix.", "caution": "Some of these results are doubtful; see the notes after them.", "cell": "Number 1 of 6. One cell's values scatter about the glass's.", "atoms_in_the_cell": {"B": 6, "K": 12, "O": 61, "Si": 23}, "structure": {"method": "A learned potential's quench, last relaxed in r²SCAN+rVV10 by our DFT code.", "cubic_cell_side_angstrom": 11.777, "positions_angstrom": {"B": [[2.8, 6.51, 6.0], [10.62, 0.08, 7.5], [9.16, 11.52, 1.06], [1.07, 2.94, 2.21], [4.41, 1.17, 8.14], [0.71, 2.33, 11.59]], "K": [[1.71, 11.62, 9.2], [1.14, 9.98, 5.44], [10.29, 9.52, 9.86], [9.55, 1.59, 10.42], [6.9, 10.43, 8.3], [3.41, 3.9, 0.79], [7.7, 2.14, 7.5], [0.75, 11.11, 1.24], [7.78, 1.15, 4.23], [6.73, 2.33, 1.19], [0.71, 2.04, 5.24], [4.17, 3.61, 4.54]], "O": [[11.18, 4.45, 9.21], [9.54, 8.06, 2.71], [11.56, 7.33, 5.76], [4.44, 1.77, 11.22], [3.7, 0.84, 7.03], [6.83, 6.76, 0.07], [7.55, 6.67, 7.39], [1.93, 5.87, 5.17], [1.14, 6.68, 7.78], [4.16, 10.25, 5.89], [9.91, 10.95, 0.22], [1.12, 2.06, 1.13], [8.46, 0.41, 1.85], [9.46, 4.3, 7.25], [3.38, 5.8, 7.04], [6.99, 1.65, 10.09], [6.71, 3.68, 3.57], [11.7, 6.15, 3.49], [5.72, 8.15, 6.36], [8.03, 7.84, 5.04], [7.83, 7.88, 9.65], [8.87, 4.87, 4.75], [1.99, 3.07, 3.14], [10.38, 5.91, 1.33], [7.1, 8.92, 2.85], [9.79, 2.42, 5.44], [6.08, 5.89, 9.52], [4.79, 2.43, 8.58], [4.57, 8.96, 10.62], [6.18, 0.26, 6.27], [11.74, 0.2, 6.94], [5.33, 11.27, 0.12], [11.71, 9.1, 7.8], [0.9, 3.73, 11.29], [4.95, 8.92, 1.37], [0.46, 6.31, 10.7], [4.77, 8.41, 3.96], [2.11, 4.84, 9.28], [2.71, 11.43, 11.53], [3.1, 7.84, 5.82], [5.81, 4.24, 11.7], [2.26, 8.0, 11.62], [6.41, 5.76, 5.21], [11.66, 3.75, 2.21], [9.17, 7.95, 0.09], [8.67, 5.39, 9.41], [7.01, 9.42, 11.53], [3.99, 0.94, 1.85], [1.27, 5.94, 1.34], [11.62, 8.12, 0.85], [4.29, 6.37, 11.4], [10.38, 6.75, 8.06], [0.27, 1.46, 10.73], [4.84, 0.24, 9.09], [3.21, 7.31, 9.21], [11.4, 4.61, 5.58], [5.25, 10.84, 3.14], [7.61, 6.26, 2.98], [2.47, 10.94, 3.29], [4.16, 0.84, 4.53], [9.53, 11.75, 8.14]], "Si": [[11.62, 7.6, 7.4], [3.82, 11.73, 3.16], [7.68, 7.98, 11.28], [10.14, 7.52, 1.3], [7.38, 5.01, 4.05], [9.98, 5.24, 8.45], [9.86, 3.96, 5.68], [5.42, 9.69, 0.02], [0.3, 5.98, 5.03], [0.99, 7.11, 0.24], [3.95, 0.42, 0.28], [7.49, 6.42, 8.97], [3.6, 7.67, 10.74], [5.52, 9.29, 2.84], [0.7, 4.79, 10.12], [2.51, 6.13, 8.38], [8.08, 7.75, 3.4], [4.66, 0.08, 5.89], [5.44, 1.63, 9.94], [11.7, 5.34, 2.11], [5.77, 5.68, 11.15], [6.92, 7.09, 5.98], [4.45, 8.71, 5.52]]}}, "density": {"method": "The volume that VASP's r²SCAN+rVV10 gave after the learned potential's quench.", "known_error": "It was 4% from the measured density (root mean square) in 45 oxide glasses and dense films.", "g_per_cm3": 2.19}, "thermal_conductivity": {"method": "Calculated by the harmonic theory of Allen and Feldman, in r²SCAN+rVV10 without spin, by our plane-wave PAW DFT code. That relaxed the cell's atoms again at its volume, to 0.003 eV/Å, and found its force constants by perturbation theory, at 500 eV and Γ. They were interpolated to 4×4×4 wavevectors, with the long-ranged forces of the Born charges. A mode's diffusivity sums its couplings to the others by the heat flux, and we gave that sum's delta function a Gaussian's standard deviation of 1.3 meV, which is four spacings of the lower half of the modes. The modes have Bose–Einstein statistics, and the structure is frozen at every temperature. Anharmonicity, the long free paths of sound waves, any electrons' heat and a film's interfaces are left out.", "known_error": "It usually reads low, and it failed its check on films. For about 55 bulk oxide glasses at room temperature, it gave a median 0.8 of the measured value, and 0.65 to 1.1 for eight in ten. About a quarter of those were measured as diffusivities, which we multiplied by our own heat capacities. For 19 oxide and nitride films the median was 0.8 too, but that range was 0.5 to 1.6, and it predicted the changes between one laboratory's films no better than assuming none. In–Zn and In–Ga–Zn oxides read 0.45 to 0.75, and no oxide of Hf or Zr could be checked. Other temperatures are nearly unchecked, and the cold values can be much lower still, as Si₃N₄'s was at 100 K.", "at_300_k_w_per_m_k": 0.571, "along_x_y_and_z_at_300_k_w_per_m_k": [0.617, 0.301, 0.797], "by_temperature_w_per_m_k": {"100 K": 0.332, "150 K": 0.425, "200 K": 0.488, "250 K": 0.535, "300 K": 0.571, "400 K": 0.623, "500 K": 0.656, "600 K": 0.677}}, "dielectric_response": {"method": "Perturbation theory in r²SCAN+rVV10 by our DFT code, on a shifted 2×2×2 mesh, with the ions' part from the harmonic modes at Γ. One soft mode can dominate that part in a cell.", "known_error": "These weren't themselves checked against measurements. In 356 oxide cells both constants were a median 2% above those of a method in VASP, whose static constant erred by about 25% against measured oxides. That one was 1.6 to 1.8 times too high for five of nine films with much La or Zr, and only 0.4 to 0.6 of the four highest measured constants, those of Nb₂O₅, SrTa₂O₆, LaLuO₃ and a bismuth borate.", "electronic_dielectric_constant": 2.15, "static_dielectric_constant": 5.87, "mean_born_charges_e": {"B": 1.77, "K": 1.18, "O": -1.54, "Si": 3.02}}, "notes_on_the_results": {"caution": ["In this cell, as last relaxed in r²SCAN+rVV10 by our DFT code, boron has only two neighbours within 2 Å at 2 of 6 sites. The learned potential's fast quench often leaves such atoms, which a real glass needn't have. In r²SCAN+rVV10, cells with them typically have a harmonic mode at 1,800 to 2,100 cm⁻¹, which cells without them lack."]}, "run_times": ["r²SCAN+rVV10 relaxation, perturbation theory with a field and Allen–Feldman sums in our DFT code (102 atoms): 568 s on 16 vCPUs (AMD EPYC)."]}